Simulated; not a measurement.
{"formula": "CoPt5", "space_group": "P4/mmm", "property": "magnetic moments under pressure", "method": {"name": "r²SCAN, from cells of slightly less and more volume with the shape and atoms relaxed, at 0 K", "program": "dft", "known_error": "In our tests of r²SCAN on three strongly magnetic metals, the net moment's fall with pressure was within 12% of the measured one in two of them, but three times too small in YFe₂, and in 29 crystals whose d ln m/d ln V was 1 or more, another meta-GGA found no magnetic order in half, and typically differed by a factor of two in the rest."}, "notes": ["The values leave out spin–orbit coupling.", "The remaining notes are on the crystal's structure and ground state.", "r²SCAN puts the magnetic metals Cr, Fe and Co too low in energy beside many of their compounds, so one that has been made can seem unstable, most of all where that element is among its competing phases.", "r²SCAN can give a metal moments that are too large, or that the real one lacks, and can choose the wrong order."], "values": {"log_moment_slope_with_log_volume": 0.92, "hydrostatic_bulk_modulus_GPa": 253}, "structure": {"cell": {"a": 2.737, "c": 11.753}, "sites": [["Co", "1a", 0, 0, 0], ["Pt", "1d", 0.5, 0.5, 0.5], ["Pt", "2g", 0, 0, 0.3277], ["Pt", "2h", 0.5, 0.5, 0.1516]], "relaxed_in": "r²SCAN", "starting_structure": "a calculated one from the Alexandria database"}, "ground_state": {"method": "r²SCAN", "program": "dft", "energy_above_hull_meV_per_atom": 34, "magnetic_order": "ferromagnetic"}, "notes_on_the_results": {"notes": ["With 2% less and more volume (steps of 0.02 in ln V), and the shape and atoms relaxed, in the same magnetic order, the pressure changes by +5.34 and −4.80 GPa, which is a bulk modulus of 253 GPa. Each 1% of volume changes a by 0.31% and c by 0.37%.", "The integral of the spin density's size, which is 0.72 μB per atom, changes by −1.98% when squeezed and by +1.71% when stretched, so d ln m/d ln V is 0.92. The net moment changes by −0.074 and +0.063 μB per formula unit."]}, "run_times": {"this_property": ["r²SCAN relaxation in a fixed cell, 7 runs (6 atoms, 972 k-points, spin-polarised): from 11 s (1 step) to 23 s (3 steps) on 16 vCPUs (AMD EPYC), summing to 2.0 min."]}}